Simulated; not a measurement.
{"formula": "IrF5", "space_group": "C2/c", "property": "Bader charges", "method": {"name": "r²SCAN+rVV10, with Bader's analysis of the density", "program": "our DFT code", "known_error": "In our tests on over 100 crystals, our DFT code's and VASP's mean charges of an element differed by 0.01 e in the median, and by about 0.3 e at most, in perchlorates, where our DFT code's match a calculation with all the electrons."}, "notes": ["A Bader charge is not an oxidation state: in a salt it's usually smaller, and in an alloy it also counts how the atoms share the space.", "Our own script averages the atoms' charges, and gives any maximum of the density on a bond between two like atoms of a non-metal or metalloid to those atoms.", "The values leave out spin–orbit coupling.", "The remaining notes are on the crystal's structure and ground state.", "Without a U, the gap in r²SCAN+rVV10 of a compound with moments on an open d shell can be several times too narrow.", "The magnetic orders were compared without spin–orbit coupling, which is strong on Ir, and can change which is lowest.", "r²SCAN+rVV10 can choose the wrong magnetic order, or give one to a crystal that really has none."], "caution": "The crystal's structure or ground state is in some doubt; see the notes after the results.", "structure": {"cell": {"a": 9.515, "b": 4.793, "c": 7.165, "beta": 112.44}, "sites": [["Ir", "4a", 0, 0, 0], ["F", "4e", 0, 0.1725, 0.25], ["F", "8f", 0.0955, 0.3181, 0.9514], ["F", "8f", 0.1923, 0.1423, 0.6393]], "relaxed_in": "r²SCAN+rVV10", "starting_structure": "a calculated one from the Alexandria database"}, "values": {"mean_charges_e": {"Ir": 2.49, "F": -0.5}, "mean_basin_volumes_Å3": {"Ir": 10.9, "F": 12.9}}, "ground_state": {"method": "r²SCAN+rVV10", "program": "our DFT code", "energy_above_hull_meV_per_atom": 36, "magnetic_order": "antiferromagnetic"}, "notes_on_the_results": {"notes": ["The remaining notes are on the crystal's structure and ground state.", "By the formula's charges, its Ir has four 5d electrons, and in an octahedron spin–orbit coupling usually leaves such an ion with no moment (J = 0). So the real crystal may well have no moments on Ir, and no order of them. In our tests K₂OsBr₆ and Ba₂YIrO₆ kept their moments even with the coupling, though both are really non-magnetic (Warzanowski et al., doi:10.1103/PhysRevB.108.125120, 2023; and Hammerath et al., arXiv:1707.06027, 2017)."]}, "run_times": {"this_property": ["Our DFT code, r²SCAN+rVV10 single point with Bader charges (24 atoms, 140 k-points, spin-polarised): 32 s on 16 vCPUs (AMD EPYC)."]}}